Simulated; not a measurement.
{"formula": "Y2Ga", "space_group": "Pmmn", "property": "electric field gradients and quadrupole couplings", "method": {"name": "r²SCAN", "program": "dft", "known_error": "In our tests on 74 crystals, none a known magnet or with a U, 83 quadrupole couplings lay typically 10% from the measured ones, but small ones can be far off, and in four salts with nearly degenerate d orbitals Fe's Mössbauer splittings were mostly 1.6 to 3 times too large."}, "notes": ["The gradients are for atoms at rest. Vzz is the tensor's principal value of largest size. A coupling is the size of eQVzz/h, for the isotope's tabulated quadrupole moment Q (Stone, IAEA, INDC(NDS)-0833, 2021). A site's number counts its element's sites in the structure's order.", "The gradients are those of the magnetic state, whose order, uneven filling of the orbitals or slight distortion can give a site a gradient or an asymmetry that the structure's symmetry forbids. Where it makes a site's atoms differ, the largest is given. An NQR line leaves out the hyperfine field of that order, which would split it."], "caution": "Some of these results are doubtful; see the notes after them.", "structure": {"origin_choice": 2, "cell": {"a": 5.213, "b": 6.621, "c": 8.884}, "sites": [["Y", "2a", 0.25, 0.25, 0.0755], ["Y", "2b", 0.25, 0.75, 0.404], ["Y", "4e", 0.25, 0.5129, 0.7392], ["Ga", "2a", 0.25, 0.25, 0.4154], ["Ga", "2b", 0.25, 0.75, 0.0748]], "relaxed_in": "r²SCAN", "starting_structure": "a calculated one from the Alexandria database"}, "values": {"sites": {"Y1": {"Vzz_1e21_V_per_m2": -3.26, "asymmetry": 0.88}, "Y2": {"Vzz_1e21_V_per_m2": -2.86, "asymmetry": 0.28}, "Y3": {"Vzz_1e21_V_per_m2": -1.14, "asymmetry": 0.42}, "Ga1": {"Vzz_1e21_V_per_m2": 2.03, "asymmetry": 0.35, "Vzz_axis": "along b (towards a neighbouring Y)", "isotope": "69Ga", "quadrupole_coupling_size_MHz": 8.39, "highest_NQR_line_MHz": 4.28}, "Ga2": {"Vzz_1e21_V_per_m2": -1.76, "asymmetry": 0.88, "Vzz_axis": "along c (towards a neighbouring Y)", "isotope": "69Ga", "quadrupole_coupling_size_MHz": 7.29, "highest_NQR_line_MHz": 4.09}}}, "ground_state": {"method": "r²SCAN", "program": "dft", "energy_above_hull_meV_per_atom": 73, "magnetic_order": "ferromagnetic"}, "notes_on_the_results": {"notes": ["By Löwdin's projections, Ga1's p orbital along the axis of Vzz holds 0.87 electrons, and the two across it 0.91 each on average; Ga2's p orbital along the axis of Vzz holds 0.92 electrons, and the two across it 0.89 each on average. These counts move charge from anions to cations, so they compare only between sites with like neighbours, and to about 0.03 electron. In our tests an imbalance of under 0.2 electron followed the gradient poorly.", "At Y1, Y2 and Y3, a coarser mesh of k-points may change the gradient by up to a quarter, or by 0.04 × 10²¹ V/m² where it is small.", "Where the asymmetry is near 1, Vzz's sign and axis say little.", "The remaining notes are on the crystal's structure and ground state.", "The crystal's relaxation began in space group P6_3/mmc with 6 atoms in the primitive cell, and didn't keep that symmetry.", "Another structure of this formula, one built by analogy with a form of Y₂Al, in space group Pnma, lies 36 meV per atom below the crystal.", "DFT often gives a metal weak moments that the real one lacks, so this one's may not be real."]}, "run_times": {"this_property": ["r²SCAN single point with electric field gradients, 2 runs (24 atoms, spin-polarised): 91 s (140 k-points) and 2.8 min (330 k-points) on 16 vCPUs (AMD EPYC).", "r²SCAN single point (24 atoms, 288 k-points, spin-polarised): 3.5 min on 16 vCPUs (AMD EPYC).", "Together these used 2.1 vCPU-hours."]}}